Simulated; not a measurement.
{"formula": "Sr3PbS4", "space_group": "Pmmm", "property": "refractive index and optical absorption", "method": {"name": "r²SCAN+rVV10 by independent particles, moved to HSE06's gap, without excitons, local fields, phonons or spin–orbit coupling", "program": "dft", "known_error": "In our tests on 54 crystals with direct gaps over 1.2 eV, it missed the refractive index measured below the gap by 3% on average, while Abbe numbers were about a quarter too high, and absorption near the edge was often only half the measured."}, "notes": ["If p, d or f levels of Pb form a band edge, spin–orbit coupling mixes them, which can shrink the spread between polarisations.", "The onsets share the error of HSE06's gap. In our tests on 56 compounds of Tl, Pb or Bi, HSE06 without spin–orbit coupling missed the measured gap by 0.5 eV on average, and was usually too wide.", "Coordinates of k are in the reciprocal axes of the conventional cell.", "The remaining notes are on the crystal's structure and ground state.", "The gap in r²SCAN+rVV10 is typically 20 to 30% too narrow, by our tests.", "With spin–orbit coupling a gap in r²SCAN+rVV10 is usually too narrow, so it needn't be nearer the real one than the gap without."], "caution": "Some of these results are doubtful; see the notes after them.", "structure": {"cell": {"a": 4.244, "b": 5.993, "c": 8.496}, "sites": [["Sr", "1a", 0, 0, 0], ["Sr", "2t", 0.5, 0.5, 0.2515], ["Pb", "1c", 0, 0, 0.5], ["S", "1e", 0, 0.5, 0], ["S", "1g", 0, 0.5, 0.5], ["S", "2s", 0.5, 0, 0.2486]], "relaxed_in": "r²SCAN+rVV10", "starting_structure": "a calculated one from the Materials Project"}, "values": {"refractive_index_at_long_wavelengths": 2.4, "electronic_permittivity": 5.77, "refractive_index_at_589_nm": 2.6, "refractive_index_at_589_nm_by_polarisation": {"along a": 2.5, "along b": 2.81, "along c": 2.48}, "birefringence_at_long_wavelengths": 0.162, "birefringence_at_589_nm": 0.327, "abbe_number": 7.5, "onset_of_direct_absorption_at_1_per_μm_eV": 2.98, "onset_above_band_gap_eV": 0.18, "onset_of_direct_absorption_at_10_per_μm_eV": 3.02, "direct_absorption_at_589_nm_per_μm": 0, "efficiency_of_an_ideal_solar_cell_0.5_μm_thick_by_direct_absorption_percent": 4.6}, "ground_state": {"method": "r²SCAN+rVV10", "program": "dft", "energy_above_hull_meV_per_atom": 8, "magnetic_order": "none"}, "notes_on_the_results": {"notes": ["Every transition is moved up by 0.33 eV, which makes the least direct gap 2.95 eV, as in HSE06. The band gap in HSE06 is 2.80 eV, and without phonons nothing is absorbed between the two.", "The transition across r²SCAN+rVV10's least direct gap, at the zone-boundary point k = (0, 0.5, 0.5), is allowed: its Kane energy 2|p|²/m is 5.02 eV, as a mean over polarisations (0.00 along a, 13 along b and 1.8 along c). That is summed over the 2 transitions within about 0.03 eV of the lowest.", "Some polarisation reaches 1 per μm at 2.97 eV, and at 3.53 eV all of them do, a spread of 0.56 eV. By axis, it is first reached at 3.53 eV along a, 2.97 eV along b and 3.14 eV along c.", "Up to 10 eV, the mean ε₂, smoothed by 0.1 eV, has peaks of 5.5 at 3.2 eV and 9.9 at 5.2 eV.", "Sunlight (AM1.5G) offers 3.1 mA/cm² above the band gap of 2.80 eV, of which a film 500 nm thick on a mirror, with no reflection at its front, absorbs 2.0 by direct transitions. With only the radiative loss of a perfect absorber with that gap, a film's efficiency would be 4.6%.", "Spin–orbit coupling, which is left out, narrows the least direct gap by 0.76 eV, and may move the onsets by as much. The Abbe number would be lower, with the edge so near to blue light. A solar cell's efficiency could be far from this one.", "The remaining notes are on the crystal's structure and ground state.", "The crystal lies 8 meV per atom above another structure of this formula, one from our own calculations in space group Pm-3m."]}, "run_times": {"this_property": ["HSE06 single point with band energies (8 atoms, 54 k-points, bands at 8 k-points): 13 s on 16 vCPUs (Intel Xeon).", "r²SCAN+rVV10 single point with independent-particle optics (8 atoms, 80 k-points, 40-point k-mesh for the optics, 89 bands, k·p interpolation between the k-points): 67 s on 4 vCPUs (Intel Xeon).", "r²SCAN+rVV10 single point with independent-particle optics (8 atoms, 80 k-points, 1 k-point for the optics, 33 empty bands): 22 s on 4 vCPUs (Intel Xeon).", "Together these used 9.4 vCPU-minutes."]}}